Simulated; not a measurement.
{"series": "On α-AlF₃(01-12) at its sixfold site, a reagent hands one Br to one Al atom, and leaves with one of the surface's halogen atoms", "what_changes": "the reagent", "about": "These values are gathered from the members' own records, and the series may have further members that aren't given here. A pair of members is compared in the methods that have both. The methods disagree on it if two put it in opposite orders, each by more than any stated margin, and it's otherwise too close to tell if one is within that margin. Signs are counted likewise. A percentage is null where the mean size is within the margin. Agreement between methods doesn't show that they're right.", "quantities": [{"quantity": "the barrier from the lowest earlier minimum on the surface to the saddle, in eV", "methods_and_checks": ["A model of a step in thermal atomic layer etching. Materials and reagents are varied systematically, so this pair needn't be a known or workable etch. A star marks what is bound to the surface. Each gas is the one written molecule, though some would condense or form dimers, as those of Al and Ga do strongly. Plane-wave PAW DFT on slabs in the DFT code, with no zero-point terms. A learned potential proposed the structures, r²SCAN+rVV10 converged them, and any other method is a single point on those. This sort missed our check against the temperatures at which chlorosilanes begin to exchange Cl for F on fluoride powders, which tests only an order. Over 14 cases, the path's highest point over the free reagent in r²SCAN+rVV10 put 16 of 22 like pairs (73%) in the measured order, where the mark was 75% and chance gives 50%. No other reagent or sort of surface was tested. Si(CH₃)₄, which doesn't react, lay above SiCl₄ on 5 of the 5 fluorides that have both values, where the mark was 5 of 6. No single step's measured barrier was found. RPBE has no dispersion term, so can put a state that dispersion binds, as it does a large adsorbed molecule, far too high. The methods' agreement is therefore also counted without it. A search with twice the effort and another seed led DFT to a highest saddle or a product over 0.1 eV lower in 8 of 28 repeated cases (by up to 1.19 eV), and to another sort of outcome in 3. On bare oxides alone, it found a lower one in 4 of 7. "], "members": [{"member": "BBr₃", "note": "F* + BBr₃ → Br* + BFBr₂. B goes to a terminal F of the same Al atom. The B–F bond forms before the path's start. A rough scan in DFT found no higher saddle on the way into that adduct. In r²SCAN+rVV10 this path's own products lie 0.2 eV above the saddle.", "r²SCAN+rVV10": 0.62, "HSE06-D3(BJ)": 0.61, "rev-vdW-DF2": 0.56, "RPBE": 0.4, "ωB97M-V": 0.57}, {"member": "HBr", "note": "F* + HBr → Br* + HF. H goes to a bridging F of the same Al atom. The path starts after a move of one of the surface's F, whose barrier is unknown. In r²SCAN+rVV10 this path's own products lie 0.1 eV above the saddle. In r²SCAN+rVV10 another proposed path, which wasn't followed, has a saddle 0.5 eV lower. Its own record lists a doubt.", "r²SCAN+rVV10": 1.25, "HSE06-D3(BJ)": 1.19, "rev-vdW-DF2": 1.18, "RPBE": 1.08, "ωB97M-V": 1.12}, {"member": "SiBr₄", "note": "F* + SiBr₄ → Br* + SiFBr₃. Si goes to a terminal F of the same Al atom. In r²SCAN+rVV10 this path's own products lie 0.3 eV above the saddle. Its path's highest saddle is another motion's."}], "agreement": {"margin": 0.03, "all methods but RPBE": {"on_each_member's_sign": {"agree": 2, "disagree": 0}, "on_each_pair's_order": {"agree": 1, "disagree": 0}}, "all methods": {"on_each_member's_sign": {"agree": 2, "disagree": 0}, "on_each_pair's_order": {"agree": 1, "disagree": 0}}, "HSE06-D3(BJ) against r²SCAN+rVV10": {"on_each_member's_sign": {"agree": 2, "disagree": 0}, "on_each_pair's_order": {"agree": 1, "disagree": 0}, "mean_difference": -0.035, "mean_absolute_difference_as_percent_of_the_mean_size": 3.7, "mean_absolute_difference_in_changes_between_members_as_percent_of_their_mean_size": 7.9}, "rev-vdW-DF2 against r²SCAN+rVV10": {"on_each_member's_sign": {"agree": 2, "disagree": 0}, "on_each_pair's_order": {"agree": 1, "disagree": 0}, "mean_difference": -0.065, "mean_absolute_difference_as_percent_of_the_mean_size": 7.0, "mean_absolute_difference_in_changes_between_members_as_percent_of_their_mean_size": 1.6}, "ωB97M-V against r²SCAN+rVV10": {"on_each_member's_sign": {"agree": 2, "disagree": 0}, "on_each_pair's_order": {"agree": 1, "disagree": 0}, "mean_difference": -0.09, "mean_absolute_difference_as_percent_of_the_mean_size": 9.6, "mean_absolute_difference_in_changes_between_members_as_percent_of_their_mean_size": 12.7}, "RPBE against r²SCAN+rVV10": {"on_each_member's_sign": {"agree": 2, "disagree": 0}, "on_each_pair's_order": {"agree": 1, "disagree": 0}, "mean_difference": -0.195, "mean_absolute_difference_as_percent_of_the_mean_size": 20.9, "mean_absolute_difference_in_changes_between_members_as_percent_of_their_mean_size": 7.9}}}, {"quantity": "the largest rise on the whole way from the reactants to the products, any desorption included, in eV", "methods_and_checks": ["A model of a step in thermal atomic layer etching. Materials and reagents are varied systematically, so this pair needn't be a known or workable etch. A star marks what is bound to the surface. Each gas is the one written molecule, though some would condense or form dimers, as those of Al and Ga do strongly. Plane-wave PAW DFT on slabs in the DFT code, with no zero-point terms. A learned potential proposed the structures, r²SCAN+rVV10 converged them, and any other method is a single point on those. This sort missed our check against the temperatures at which chlorosilanes begin to exchange Cl for F on fluoride powders, which tests only an order. Over 14 cases, the path's highest point over the free reagent in r²SCAN+rVV10 put 16 of 22 like pairs (73%) in the measured order, where the mark was 75% and chance gives 50%. No other reagent or sort of surface was tested. Si(CH₃)₄, which doesn't react, lay above SiCl₄ on 5 of the 5 fluorides that have both values, where the mark was 5 of 6. No single step's measured barrier was found. RPBE has no dispersion term, so can put a state that dispersion binds, as it does a large adsorbed molecule, far too high. The methods' agreement is therefore also counted without it. A search with twice the effort and another seed led DFT to a highest saddle or a product over 0.1 eV lower in 8 of 28 repeated cases (by up to 1.19 eV), and to another sort of outcome in 3. On bare oxides alone, it found a lower one in 4 of 7. "], "members": [{"member": "BBr₃", "note": "F* + BBr₃ → Br* + BFBr₂. B goes to a terminal F of the same Al atom. The B–F bond forms before the path's start. A rough scan in DFT found no higher saddle on the way into that adduct. In r²SCAN+rVV10 this path's own products lie 0.2 eV above the saddle. In r²SCAN+rVV10 it is the leaving molecule's desorption (with any later settling of the surface), after the exchange, from the most strongly bound state that a separate search found, into which no path was calculated. Along the path alone it's 1.07 eV.", "r²SCAN+rVV10": 1.24, "HSE06-D3(BJ)": 1.11, "rev-vdW-DF2": 0.94, "RPBE": 0.63, "ωB97M-V": 1.24}, {"member": "HBr", "note": "F* + HBr → Br* + HF. H goes to a bridging F of the same Al atom. The path starts after a move of one of the surface's F, whose barrier is unknown. In r²SCAN+rVV10 this path's own products lie 0.1 eV above the saddle. In r²SCAN+rVV10 another proposed path, which wasn't followed, has a saddle 0.5 eV lower. Its own record lists a doubt.", "r²SCAN+rVV10": 1.59, "HSE06-D3(BJ)": 1.37, "rev-vdW-DF2": 1.36, "RPBE": 1.08, "ωB97M-V": 1.44}, {"member": "SiBr₄", "note": "F* + SiBr₄ → Br* + SiFBr₃. Si goes to a terminal F of the same Al atom. In r²SCAN+rVV10 this path's own products lie 0.3 eV above the saddle. Its path's highest saddle is another motion's. In r²SCAN+rVV10 it is the leaving molecule's desorption (with any later settling of the surface), after the exchange, from the most strongly bound state that a separate search found, into which no path was calculated. Along the path alone it's 0.65 eV. Its own record lists a doubt.", "r²SCAN+rVV10": 1.21, "HSE06-D3(BJ)": 1.16, "rev-vdW-DF2": 0.97, "RPBE": 1.23, "ωB97M-V": 1.2}], "agreement": {"margin": 0.03, "all methods but RPBE": {"on_each_member's_sign": {"agree": 3, "disagree": 0}, "on_each_pair's_order": {"agree": 2, "disagree": 1}}, "all methods": {"on_each_member's_sign": {"agree": 3, "disagree": 0}, "on_each_pair's_order": {"agree": 1, "disagree": 2}}, "HSE06-D3(BJ) against r²SCAN+rVV10": {"on_each_member's_sign": {"agree": 3, "disagree": 0}, "on_each_pair's_order": {"agree": 2, "disagree": 0, "too_close_to_tell": 1}, "mean_difference": -0.133, "mean_absolute_difference_as_percent_of_the_mean_size": 9.9, "mean_absolute_difference_in_changes_between_members_as_percent_of_their_mean_size": 44.7}, "rev-vdW-DF2 against r²SCAN+rVV10": {"on_each_member's_sign": {"agree": 3, "disagree": 0}, "on_each_pair's_order": {"agree": 2, "disagree": 0, "too_close_to_tell": 1}, "mean_difference": -0.257, "mean_absolute_difference_as_percent_of_the_mean_size": 19.1, "mean_absolute_difference_in_changes_between_members_as_percent_of_their_mean_size": 18.4}, "ωB97M-V against r²SCAN+rVV10": {"on_each_member's_sign": {"agree": 3, "disagree": 0}, "on_each_pair's_order": {"agree": 2, "disagree": 0, "too_close_to_tell": 1}, "mean_difference": -0.0533, "mean_absolute_difference_as_percent_of_the_mean_size": 4.0, "mean_absolute_difference_in_changes_between_members_as_percent_of_their_mean_size": 39.5}, "RPBE against r²SCAN+rVV10": {"on_each_member's_sign": {"agree": 3, "disagree": 0}, "on_each_pair's_order": {"agree": 1, "disagree": 1, "too_close_to_tell": 1}, "mean_difference": -0.367, "mean_absolute_difference_as_percent_of_the_mean_size": 28.2, "mean_absolute_difference_in_changes_between_members_as_percent_of_their_mean_size": 165.8}}}, {"quantity": "the saddle's energy from the gas, in eV", "methods_and_checks": ["A model of a step in thermal atomic layer etching. Materials and reagents are varied systematically, so this pair needn't be a known or workable etch. A star marks what is bound to the surface. Each gas is the one written molecule, though some would condense or form dimers, as those of Al and Ga do strongly. Plane-wave PAW DFT on slabs in the DFT code, with no zero-point terms. A learned potential proposed the structures, r²SCAN+rVV10 converged them, and any other method is a single point on those. This sort missed our check against the temperatures at which chlorosilanes begin to exchange Cl for F on fluoride powders, which tests only an order. Over 14 cases, the path's highest point over the free reagent in r²SCAN+rVV10 put 16 of 22 like pairs (73%) in the measured order, where the mark was 75% and chance gives 50%. No other reagent or sort of surface was tested. Si(CH₃)₄, which doesn't react, lay above SiCl₄ on 5 of the 5 fluorides that have both values, where the mark was 5 of 6. No single step's measured barrier was found. RPBE has no dispersion term, so can put a state that dispersion binds, as it does a large adsorbed molecule, far too high. The methods' agreement is therefore also counted without it. A search with twice the effort and another seed led DFT to a highest saddle or a product over 0.1 eV lower in 8 of 28 repeated cases (by up to 1.19 eV), and to another sort of outcome in 3. On bare oxides alone, it found a lower one in 4 of 7. "], "members": [{"member": "BBr₃", "note": "F* + BBr₃ → Br* + BFBr₂. B goes to a terminal F of the same Al atom. The B–F bond forms before the path's start. A rough scan in DFT found no higher saddle on the way into that adduct. In r²SCAN+rVV10 this path's own products lie 0.2 eV above the saddle.", "r²SCAN+rVV10": -0.52, "HSE06-D3(BJ)": -0.48, "rev-vdW-DF2": -0.28, "RPBE": 0.63, "ωB97M-V": -0.57}, {"member": "HBr", "note": "F* + HBr → Br* + HF. H goes to a bridging F of the same Al atom. The path starts after a move of one of the surface's F, whose barrier is unknown. In r²SCAN+rVV10 this path's own products lie 0.1 eV above the saddle. In r²SCAN+rVV10 another proposed path, which wasn't followed, has a saddle 0.5 eV lower. Its own record lists a doubt.", "r²SCAN+rVV10": 0.24, "HSE06-D3(BJ)": 0.27, "rev-vdW-DF2": 0.34, "RPBE": 0.83, "ωB97M-V": 0.27}, {"member": "SiBr₄", "note": "F* + SiBr₄ → Br* + SiFBr₃. Si goes to a terminal F of the same Al atom. In r²SCAN+rVV10 this path's own products lie 0.3 eV above the saddle. Its path's highest saddle is another motion's."}], "agreement": {"margin": 0.03, "all methods but RPBE": {"on_each_member's_sign": {"agree": 2, "disagree": 0}, "on_each_pair's_order": {"agree": 1, "disagree": 0}}, "all methods": {"on_each_member's_sign": {"agree": 1, "disagree": 1}, "on_each_pair's_order": {"agree": 1, "disagree": 0}}, "HSE06-D3(BJ) against r²SCAN+rVV10": {"on_each_member's_sign": {"agree": 2, "disagree": 0}, "on_each_pair's_order": {"agree": 1, "disagree": 0}, "mean_difference": 0.035, "mean_absolute_difference_as_percent_of_the_mean_size": 9.2, "mean_absolute_difference_in_changes_between_members_as_percent_of_their_mean_size": 1.3}, "rev-vdW-DF2 against r²SCAN+rVV10": {"on_each_member's_sign": {"agree": 2, "disagree": 0}, "on_each_pair's_order": {"agree": 1, "disagree": 0}, "mean_difference": 0.17, "mean_absolute_difference_as_percent_of_the_mean_size": 44.7, "mean_absolute_difference_in_changes_between_members_as_percent_of_their_mean_size": 18.4}, "ωB97M-V against r²SCAN+rVV10": {"on_each_member's_sign": {"agree": 2, "disagree": 0}, "on_each_pair's_order": {"agree": 1, "disagree": 0}, "mean_difference": -0.01, "mean_absolute_difference_as_percent_of_the_mean_size": 10.5, "mean_absolute_difference_in_changes_between_members_as_percent_of_their_mean_size": 10.5}, "RPBE against r²SCAN+rVV10": {"on_each_member's_sign": {"agree": 1, "disagree": 1}, "on_each_pair's_order": {"agree": 1, "disagree": 0}, "mean_difference": 0.87, "mean_absolute_difference_as_percent_of_the_mean_size": 228.9, "mean_absolute_difference_in_changes_between_members_as_percent_of_their_mean_size": 73.7}}}, {"quantity": "the adsorption energy, in eV", "methods_and_checks": ["A model of a step in thermal atomic layer etching. Materials and reagents are varied systematically, so this pair needn't be a known or workable etch. A star marks what is bound to the surface. Each gas is the one written molecule, though some would condense or form dimers, as those of Al and Ga do strongly. Plane-wave PAW DFT on slabs in the DFT code, with no zero-point terms. A learned potential proposed the structures, r²SCAN+rVV10 converged them, and any other method is a single point on those. This sort missed our check against the temperatures at which chlorosilanes begin to exchange Cl for F on fluoride powders, which tests only an order. Over 14 cases, the path's highest point over the free reagent in r²SCAN+rVV10 put 16 of 22 like pairs (73%) in the measured order, where the mark was 75% and chance gives 50%. No other reagent or sort of surface was tested. Si(CH₃)₄, which doesn't react, lay above SiCl₄ on 5 of the 5 fluorides that have both values, where the mark was 5 of 6. No single step's measured barrier was found. RPBE has no dispersion term, so can put a state that dispersion binds, as it does a large adsorbed molecule, far too high. The methods' agreement is therefore also counted without it. A search with twice the effort and another seed led DFT to a highest saddle or a product over 0.1 eV lower in 8 of 28 repeated cases (by up to 1.19 eV), and to another sort of outcome in 3. On bare oxides alone, it found a lower one in 4 of 7. "], "members": [{"member": "BBr₃", "note": "F* + BBr₃ → Br* + BFBr₂. The gas is bound as an adduct, by its B to the surface's F.", "r²SCAN+rVV10": -1.14, "HSE06-D3(BJ)": -1.09, "rev-vdW-DF2": -0.84, "RPBE": 0.24, "ωB97M-V": -1.14}, {"member": "HBr", "note": "F* + HBr → Br* + HF. Its own record lists a doubt.", "r²SCAN+rVV10": -1.01, "HSE06-D3(BJ)": -0.92, "rev-vdW-DF2": -0.84, "RPBE": -0.25, "ωB97M-V": -0.85}, {"member": "SiBr₄", "note": "F* + SiBr₄ → Br* + SiFBr₃. The gas is bound as an adduct, by its Si to the surface's F. Its own record lists a doubt.", "r²SCAN+rVV10": -0.75, "HSE06-D3(BJ)": -0.66, "rev-vdW-DF2": -0.46, "RPBE": 0.94, "ωB97M-V": -0.69}], "agreement": {"margin": 0.03, "all methods but RPBE": {"on_each_member's_sign": {"agree": 3, "disagree": 0}, "on_each_pair's_order": {"agree": 2, "disagree": 0, "too_close_to_tell": 1}}, "all methods": {"on_each_member's_sign": {"agree": 1, "disagree": 2}, "on_each_pair's_order": {"agree": 2, "disagree": 1}}, "HSE06-D3(BJ) against r²SCAN+rVV10": {"on_each_member's_sign": {"agree": 3, "disagree": 0}, "on_each_pair's_order": {"agree": 3, "disagree": 0}, "mean_difference": 0.0767, "mean_absolute_difference_as_percent_of_the_mean_size": 7.9, "mean_absolute_difference_in_changes_between_members_as_percent_of_their_mean_size": 10.3}, "rev-vdW-DF2 against r²SCAN+rVV10": {"on_each_member's_sign": {"agree": 3, "disagree": 0}, "on_each_pair's_order": {"agree": 2, "disagree": 0, "too_close_to_tell": 1}, "mean_difference": 0.253, "mean_absolute_difference_as_percent_of_the_mean_size": 26.2, "mean_absolute_difference_in_changes_between_members_as_percent_of_their_mean_size": 33.3}, "ωB97M-V against r²SCAN+rVV10": {"on_each_member's_sign": {"agree": 3, "disagree": 0}, "on_each_pair's_order": {"agree": 3, "disagree": 0}, "mean_difference": 0.0733, "mean_absolute_difference_as_percent_of_the_mean_size": 7.6, "mean_absolute_difference_in_changes_between_members_as_percent_of_their_mean_size": 41.0}, "RPBE against r²SCAN+rVV10": {"on_each_member's_sign": {"agree": 1, "disagree": 2}, "on_each_pair's_order": {"agree": 2, "disagree": 1}, "mean_difference": 1.28, "mean_absolute_difference_as_percent_of_the_mean_size": 132.1, "mean_absolute_difference_in_changes_between_members_as_percent_of_their_mean_size": 238.5}}}, {"quantity": "the reaction energy, in eV", "methods_and_checks": ["A model of a step in thermal atomic layer etching. Materials and reagents are varied systematically, so this pair needn't be a known or workable etch. A star marks what is bound to the surface. Each gas is the one written molecule, though some would condense or form dimers, as those of Al and Ga do strongly. Plane-wave PAW DFT on slabs in the DFT code, with no zero-point terms. A learned potential proposed the structures, r²SCAN+rVV10 converged them, and any other method is a single point on those. This sort missed our check against the temperatures at which chlorosilanes begin to exchange Cl for F on fluoride powders, which tests only an order. Over 14 cases, the path's highest point over the free reagent in r²SCAN+rVV10 put 16 of 22 like pairs (73%) in the measured order, where the mark was 75% and chance gives 50%. No other reagent or sort of surface was tested. Si(CH₃)₄, which doesn't react, lay above SiCl₄ on 5 of the 5 fluorides that have both values, where the mark was 5 of 6. No single step's measured barrier was found. RPBE has no dispersion term, so can put a state that dispersion binds, as it does a large adsorbed molecule, far too high. The methods' agreement is therefore also counted without it. A search with twice the effort and another seed led DFT to a highest saddle or a product over 0.1 eV lower in 8 of 28 repeated cases (by up to 1.19 eV), and to another sort of outcome in 3. On bare oxides alone, it found a lower one in 4 of 7. "], "members": [{"member": "BBr₃", "note": "F* + BBr₃ → Br* + BFBr₂.", "r²SCAN+rVV10": -0.31, "HSE06-D3(BJ)": -0.37, "rev-vdW-DF2": -0.26, "RPBE": -0.14, "ωB97M-V": -0.38}, {"member": "HBr", "note": "F* + HBr → Br* + HF. Its own record lists a doubt.", "r²SCAN+rVV10": 0.38, "HSE06-D3(BJ)": 0.24, "rev-vdW-DF2": 0.38, "RPBE": 0.48, "ωB97M-V": 0.33}, {"member": "SiBr₄", "note": "F* + SiBr₄ → Br* + SiFBr₃. Its own record lists a doubt.", "r²SCAN+rVV10": -0.17, "HSE06-D3(BJ)": -0.17, "rev-vdW-DF2": -0.1, "RPBE": 0.02, "ωB97M-V": -0.21}], "agreement": {"margin": 0.03, "all methods but RPBE": {"on_each_member's_sign": {"agree": 3, "disagree": 0}, "on_each_pair's_order": {"agree": 3, "disagree": 0}}, "all methods": {"on_each_member's_sign": {"agree": 2, "disagree": 0, "too_close_to_tell": 1}, "on_each_pair's_order": {"agree": 3, "disagree": 0}}, "HSE06-D3(BJ) against r²SCAN+rVV10": {"on_each_member's_sign": {"agree": 3, "disagree": 0}, "on_each_pair's_order": {"agree": 3, "disagree": 0}, "mean_difference": -0.0667, "mean_absolute_difference_as_percent_of_the_mean_size": 23.3, "mean_absolute_difference_in_changes_between_members_as_percent_of_their_mean_size": 20.3}, "rev-vdW-DF2 against r²SCAN+rVV10": {"on_each_member's_sign": {"agree": 3, "disagree": 0}, "on_each_pair's_order": {"agree": 3, "disagree": 0}, "mean_difference": 0.04, "mean_absolute_difference_as_percent_of_the_mean_size": 14.0, "mean_absolute_difference_in_changes_between_members_as_percent_of_their_mean_size": 10.1}, "ωB97M-V against r²SCAN+rVV10": {"on_each_member's_sign": {"agree": 3, "disagree": 0}, "on_each_pair's_order": {"agree": 3, "disagree": 0}, "mean_difference": -0.0533, "mean_absolute_difference_as_percent_of_the_mean_size": 18.6, "mean_absolute_difference_in_changes_between_members_as_percent_of_their_mean_size": 4.3}, "RPBE against r²SCAN+rVV10": {"on_each_member's_sign": {"agree": 2, "disagree": 0, "too_close_to_tell": 1}, "on_each_pair's_order": {"agree": 3, "disagree": 0}, "mean_difference": 0.153, "mean_absolute_difference_as_percent_of_the_mean_size": 53.5, "mean_absolute_difference_in_changes_between_members_as_percent_of_their_mean_size": 13.0}}}]}